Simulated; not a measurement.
{"formula": "TbCu4Au", "space_group": "F-43m", "property": "surface energy and work function", "of": {"face": "(1 1 1)", "terminations": ["3 Cu, with Au at 1.53 Å beneath it as cut", "Tb, with Cu at 0.52 Å beneath it as cut"]}, "method": {"name": "r²SCAN on a slab", "program": "our DFT code", "known_error": "In our r²SCAN tests, work functions were 0.2 eV too low on average and up to 0.7 (37 faces of 16 crystals), and five elements' mean surface energies within 21% of measurement; compounds' are untested."}, "notes": ["The surface stress is rough: in our test on one face of a metal, it went from 0.8 to 1.9 N/m with the mesh and the thickness.", "The cut breaks 27.8 Tb–Cu (2.93 Å), 13.9 Cu–Au (2.93 Å), 13.9 Cu–Cu (2.52 Å) and 4.6 Tb–Au (3.06 Å) bonds per nm², for the two new faces together.", "The slab's two sides differ, so its energy and stress are their means, and any pair of numbers is in the order of the terminations.", "The slab is bare and stoichiometric. A learned potential (PET-OMat) chose its cut and starting positions, from which r²SCAN relaxed it, with its middle held. A reconstruction may have been missed, and no other thickness was tried.", "The values leave out spin–orbit coupling.", "The remaining notes are on the crystal's structure and ground state.", "Tb is calculated as trivalent, with its 4f electrons held in the core, so their moment and levels are left out. Its PAW file is pslibrary's, regenerated with an added f projector that was set by agreement with VASP.", "The ground state's values with spin–orbit coupling are our DFT code's without it, plus the changes that VASP finds in r²SCAN, since our DFT code can't add it with our PAW files that hold 4f electrons in the core."], "structure": {"cell": {"a": 7.065}, "sites": [["Tb", "4a", 0, 0, 0], ["Cu", "16e", 0.624, 0.624, 0.624], ["Au", "4c", 0.25, 0.25, 0.25]], "relaxed_in": "r²SCAN", "starting_structure": "a calculated one from the Materials Project", "slab": {"atoms": 24, "thickness_A": 16.3, "surface_cell": {"a": 5.0, "b": 5.0, "gamma": 120.0}}}, "values": {"mean_surface_energy_J_per_m2": 1.51, "work_function_eV": [4.25, 3.0], "mean_tensile_surface_stress_averaged_over_directions_N_per_m": 1.9, "outer_atoms_move_out_from_slab_middle_A": [{"Cu": -0.08}, {"Tb": -0.06}]}, "ground_state": {"method": "r²SCAN", "program": "our DFT code", "energy_above_hull_meV_per_atom": 0, "magnetic_order_without_4f_moments": "none"}, "notes_on_the_results": {"notes": ["Another cut of this face gives 1.52 J/m², as the mean of its two sides."]}, "run_times": {"this_property": ["The learned potential PET-OMat, first guess at the structure, which DFT may not use (6 atoms): 9 s on 4 vCPUs (AMD EPYC).", "The learned potential PET-OMat, screening and relaxations of candidate slabs, 3 runs (at most 112 atoms): from 52 s (1 face) to 3.9 min (7 faces) on 16 vCPUs, summing to 5.8 min.", "Our DFT code, r²SCAN relaxation in a fixed cell, 7 runs (cell with vacuum): from 27 s (24 atoms, 64 k-points, 4 steps) to 1.9 min (48 atoms, 32 k-points, 4 steps) on 16 vCPUs (AMD EPYC), summing to 6.7 min.", "Our DFT code, r²SCAN single point, 9 runs: from 31 s (24 atoms, 121 k-points, cell with vacuum) to 92 s (48 atoms, 66 k-points, cell with vacuum) on 16 vCPUs (AMD EPYC), summing to 8.9 min.", "Our DFT code, r²SCAN single point, 3 runs (6 atoms): from 75 s (1,936 k-points) to 3.1 min (2,288 k-points) on 4 vCPUs (AMD EPYC), summing to 6.0 min.", "Together these used 6.1 vCPU-hours.", "These runs were for 7 cuts of its faces together."]}}